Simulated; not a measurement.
{"material": "amorphous SiO₂/largely crystalline HfO₂ with an oxide layer of 75% Pa and 25% B", "family": "dipole layers between amorphous silica and largely crystalline hafnia", "design": {"dopant": "B", "codopant": "Pa", "share": 75}, "added_cations_1e14_per_cm2": {"B": 1.81, "Pa": 5.44}, "method": "Learned potentials made this structure. NEP89 quenched the two films, and PET-MAD relaxed them, and then, with every mass set to 25 u, melted the middle of the stack at 5000 K, held it at 3200 K for 4.5 ps, cooled it to 1400 K in 9 ps and then to 100 K, and relaxed it. r²SCAN at 500 eV (PAW, Γ point, dipole correction) then relaxed it for up to 12 steps, towards 0.12 eV/Å. Atoms tagged 0 stayed where the potentials put them, and those tagged 2 moved as one body. The undoped stacks' and crystalline oxides' values were calculated beforehand in the DFT code, with the same PAW files. A threshold shift is the vacuum step of a blank, which is the same stack with a layer of HfO₂, less this stack's.", "check_against_measurements": "This method missed its check: for six elements, differences between mean shifts were 0.32 V off, where 0.25 was allowed and predicting no change gives 0.44. That supports a large change's direction, and not its size. The other quantities are unchecked. No measured shift was compared for B. No measured shift was compared for Pa.", "limits": "There is no silicon channel, gate metal or fixed charge, and the layer was put at the interface by hand. The potentials have no explicit long-range electrostatics. PET-MAD's energies favour large dipoles more than r²SCAN's do, so it probably exaggerates differences between layers. The slab's free faces can set its gap. The melt's height is fixed by an assumed volume for each oxide, which the added thickness mostly repeats.", "note": "This is one small glass. Its step scatters from glass to glass by 0.6 to 1.2 V, depending on the layer, so only the mean of many is a prediction. A state's shares are as the DFT code divides it among the atoms, and another division would give other shares.", "zero_of_the_shifts": "The blank only adds HfO₂ to HfO₂, which should shift nothing, yet its vacuum step lies 0.26 ± 0.05 V from that of the stack with no layer, for an unknown cause. So the zero of these shifts is unsure by about that much, and those from the blank were mostly more negative than the measured ones. This layer's mean shift is negative from the blank and positive from the stack with no layer, so the calculation doesn't show which way it moves a threshold.", "threshold_shift_of_all_cells_V": {"mean": -0.244, "standard_error": 0.064, "cells": 126, "mean_from_the_stack_with_no_layer": 0.022}, "r2SCAN": {"vacuum_step_hafnia_less_silica_eV": -1.723, "slab_gap_eV": 2.686, "highest_filled_state_shares": {"O": 0.94, "Si": 0.0, "Hf": 0.05, "Pa": 0.01, "B": 0.0}, "lowest_empty_state_shares": {"O": 0.09, "Si": 0.0, "Hf": 0.0, "Pa": 0.9, "B": 0.0}, "threshold_shift_V": -0.222, "largest_force_left_eV_per_angstrom": 0.109, "dopants": {"B": {"effective_coordination_number": 2.99, "oxygen_bond_angstrom": 1.367, "share_of_its_oxygens_on_Si": 0.5, "share_of_its_oxygens_on_Hf": 0.5}, "Pa": {"effective_coordination_number": 6.0, "oxygen_bond_angstrom": 2.223, "share_of_its_oxygens_on_Si": 0.17, "share_of_its_oxygens_on_Hf": 0.8}}, "Si_O_Si_bridges": 43, "oxygens_on_one_Si": 10, "O_O_bonds": 0}, "structure_from_the_learned_potentials": {"cell_angstrom": [10.5, 10.5, 30.0], "elements": "O O O O O Si Si O Si Si Si Si O O O O O O Si O O O Si O Si Si O Si Si O O O O O O Si O O O O Si O O O O Si Si Si O O O Si Si Si O O O O O O O Si O O O Si O O Si Si O O Hf Hf O Hf Hf O Hf O O O O O Hf O O O O Hf O O Hf Hf Hf Hf Hf O Hf O O Hf Hf O O O O O O O O Hf O O Hf O Hf O O O O O Hf O O Hf O O O O O Hf O O O O Hf O Hf O O O Hf O O Pa O Pa O O O O B Pa O O O O Pa O B O Pa O O Pa O O O O", "tags": "11100010101011010011110001001100010111001110101101010011110111000111000021212112221112111112212111112221211122222222222121111112212221112112122211111111111111111111111111", "positions_angstrom": [[7.514, 0.401, 10.381], [1.22, 7.685, 10.114], [9.509, 6.386, 10.788], [3.056, 2.138, 5.61], [9.836, 2.84, 7.902], [6.588, 8.017, 8.859], [8.484, 5.764, 11.9], [6.633, 6.939, 7.655], [2.703, 8.23, 9.687], [5.746, 5.693, 7.167], [6.606, 3.342, 11.487], [9.728, 3.36, 6.348], [9.739, 9.915, 10.771], [8.717, 6.243, 17.29], [7.892, 8.933, 8.705], [1.952, 7.301, 13.226], [4.562, 0.267, 6.777], [6.863, 2.815, 7.842], [6.181, 7.83, 11.907], [0.888, 0.075, 12.686], [5.788, 4.258, 12.472], [6.227, 7.458, 10.319], [1.737, 2.535, 6.443], [1.404, 1.349, 7.52], [3.181, 6.99, 7.023], [0.55, 6.217, 10.318], [0.522, 5.616, 8.852], [4.098, 9.515, 7.644], [8.924, 1.785, 13.582], [0.355, 9.374, 18.599], [2.936, 9.624, 8.795], [5.341, 8.984, 8.533], [10.031, 4.957, 6.473], [9.653, 1.95, 12.11], [1.696, 6.51, 6.621], [0.05, 0.722, 11.436], [3.31, 8.514, 11.169], [4.168, 3.407, 14.425], [3.284, 7.019, 8.657], [5.412, 4.876, 8.528], [3.311, 8.069, 12.761], [0.599, 1.477, 10.051], [3.558, 5.286, 12.739], [1.871, 3.975, 7.212], [6.36, 9.44, 12.141], [6.883, 3.196, 6.248], [2.218, 4.41, 12.472], [3.327, 2.2, 13.72], [3.531, 8.483, 6.521], [2.359, 1.935, 20.282], [0.426, 2.668, 5.488], [4.783, 4.668, 13.605], [5.512, 3.273, 8.643], [0.095, 1.511, 8.475], [7.913, 4.333, 11.289], [7.387, 6.868, 12.396], [1.348, 5.153, 11.313], [9.393, 5.65, 13.218], [6.562, 4.777, 6.118], [4.854, 7.459, 12.76], [8.172, 0.328, 13.289], [8.658, 10.102, 9.546], [9.449, 0.382, 8.377], [4.343, 6.039, 6.442], [8.344, 2.953, 5.64], [7.17, 0.345, 11.985], [5.718, 2.974, 10.185], [10.097, 1.518, 14.668], [0.892, 5.282, 7.313], [4.426, 1.811, 6.401], [4.299, 2.592, 7.824], [5.72, 2.302, 5.553], [7.37, 1.91, 24.082], [0.419, 8.23, 20.377], [2.117, 0.767, 24.502], [0.546, 3.033, 20.418], [3.869, 1.917, 24.082], [5.003, 6.879, 20.577], [9.178, 5.554, 19.203], [2.114, 6.02, 24.51], [0.366, 3.17, 22.503], [9.117, 8.46, 24.451], [3.088, 7.468, 18.32], [7.92, 1.269, 19.729], [3.91, 3.27, 20.315], [5.621, 0.766, 24.505], [5.701, 5.466, 14.669], [2.122, 7.078, 20.556], [4.639, 10.332, 15.697], [5.695, 5.893, 18.982], [5.377, 2.206, 19.336], [0.364, 5.696, 22.695], [3.864, 7.17, 24.08], [0.466, 6.169, 14.206], [9.117, 9.828, 22.973], [2.102, 5.746, 18.976], [5.159, 1.485, 17.431], [5.522, 9.618, 20.853], [7.235, 3.025, 20.282], [3.143, 1.996, 17.584], [9.114, 6.018, 24.512], [0.366, 1.913, 24.083], [5.618, 9.831, 22.977], [9.614, 6.771, 20.701], [5.616, 6.022, 24.509], [0.03, 1.455, 19.354], [7.417, 6.528, 19.769], [2.118, 4.412, 20.794], [7.369, 0.445, 22.684], [5.616, 3.209, 24.457], [9.118, 3.205, 24.465], [2.116, 9.834, 22.973], [2.113, 8.461, 24.445], [0.366, 8.422, 22.493], [7.367, 7.167, 24.082], [0.366, 0.448, 22.687], [9.116, 4.577, 22.99], [7.376, 3.168, 22.504], [5.613, 8.463, 24.451], [2.108, 9.648, 20.731], [3.867, 8.422, 22.493], [0.428, 4.295, 18.839], [9.841, 7.947, 17.189], [6.859, 0.421, 17.402], [9.059, 2.742, 17.097], [4.107, 8.647, 17.03], [6.156, 2.929, 16.506], [7.371, 8.417, 22.495], [3.866, 5.695, 22.696], [3.924, 4.739, 18.932], [3.87, 0.448, 22.689], [5.617, 4.583, 22.987], [2.118, 3.208, 24.457], [4.478, 7.188, 15.746], [3.976, 10.105, 18.565], [10.086, 4.756, 15.631], [0.365, 7.169, 24.079], [5.574, 8.027, 18.399], [3.827, 8.384, 20.221], [9.115, 0.762, 24.503], [0.371, 6.856, 18.552], [7.369, 5.694, 22.696], [2.114, 4.581, 22.986], [3.868, 3.17, 22.5], [9.578, 9.843, 16.215], [8.855, 0.607, 17.936], [8.1, 3.012, 14.26], [7.273, 8.625, 20.143], [0.226, 7.699, 15.421], [5.975, 5.726, 16.927], [6.668, 1.884, 12.184], [2.699, 2.839, 12.329], [5.338, 6.165, 15.816], [7.815, 4.112, 16.154], [3.411, 9.29, 13.895], [9.147, 9.481, 20.87], [8.346, 8.858, 18.322], [0.708, 1.245, 16.913], [1.953, 0.455, 18.615], [9.106, 3.965, 20.737], [4.189, 10.334, 14.403], [4.303, 0.921, 13.551], [1.037, 3.322, 16.286], [2.184, 9.576, 16.478], [7.392, 4.282, 18.712], [0.89, 10.327, 14.965], [2.078, 4.874, 16.895], [5.664, 4.264, 20.877], [2.195, 1.77, 14.793], [1.456, 4.428, 13.912]]}, "structure_after_r2SCAN": {"cell_angstrom": [10.5, 10.5, 30.0], "elements": "O O O O O Si Si O Si Si Si Si O O O O O O Si O O O Si O Si Si O Si Si O O O O O O Si O O O O Si O O O O Si Si Si O O O Si Si Si O O O O O O O Si O O O Si O O Si Si O O Hf Hf O Hf Hf O Hf O O O O O Hf O O O O Hf O O Hf Hf Hf Hf Hf O Hf O O Hf Hf O O O O O O O O Hf O O Hf O Hf O O O O O Hf O O Hf O O O O O Hf O O O O Hf O Hf O O O Hf O O Pa O Pa O O O O B Pa O O O O Pa O B O Pa O O Pa O O O O", "tags": "11100010101011010011110001001100010111001110101101010011110111000111000021212112221112111112212111112221211122222222222121111112212221112112122211111111111111111111111111", "positions_angstrom": [[7.497, 0.384, 10.387], [1.196, 7.719, 10.093], [9.43, 6.464, 10.676], [3.056, 2.138, 5.61], [9.836, 2.84, 7.902], [6.588, 8.017, 8.859], [8.496, 5.772, 11.821], [6.633, 6.939, 7.655], [2.691, 8.229, 9.666], [5.746, 5.693, 7.167], [6.65, 3.333, 11.43], [9.728, 3.36, 6.348], [9.732, 9.937, 10.759], [8.615, 6.281, 16.987], [7.892, 8.933, 8.705], [2.005, 7.235, 13.189], [4.562, 0.267, 6.777], [6.863, 2.815, 7.842], [6.216, 7.816, 11.916], [0.885, 0.133, 12.618], [5.808, 4.327, 12.312], [6.264, 7.47, 10.329], [1.737, 2.535, 6.443], [1.404, 1.349, 7.52], [3.181, 6.99, 7.023], [0.49, 6.268, 10.283], [0.522, 5.616, 8.852], [4.098, 9.515, 7.644], [8.935, 1.903, 13.477], [0.227, 9.436, 18.308], [2.936, 9.624, 8.795], [5.341, 8.984, 8.533], [10.031, 4.957, 6.473], [9.634, 2.009, 11.988], [1.696, 6.51, 6.621], [0.038, 0.76, 11.371], [3.321, 8.495, 11.135], [4.15, 3.315, 14.171], [3.284, 7.019, 8.657], [5.412, 4.876, 8.528], [3.333, 8.029, 12.707], [0.636, 1.486, 10.02], [3.505, 5.21, 12.533], [1.871, 3.975, 7.212], [6.425, 9.419, 12.212], [6.883, 3.196, 6.248], [2.13, 4.37, 12.355], [3.252, 2.136, 13.507], [3.531, 8.483, 6.521], [2.229, 1.998, 20.072], [0.426, 2.668, 5.488], [4.729, 4.615, 13.403], [5.512, 3.273, 8.643], [0.095, 1.511, 8.475], [7.964, 4.318, 11.226], [7.393, 6.822, 12.416], [1.226, 5.171, 11.279], [9.498, 5.695, 13.076], [6.562, 4.777, 6.118], [4.868, 7.421, 12.718], [8.237, 0.399, 13.27], [8.646, 10.103, 9.536], [9.449, 0.382, 8.377], [4.343, 6.039, 6.442], [8.344, 2.953, 5.64], [7.187, 0.349, 11.996], [5.736, 2.919, 10.164], [10.16, 1.733, 14.525], [0.892, 5.282, 7.313], [4.426, 1.811, 6.401], [4.299, 2.592, 7.824], [5.72, 2.302, 5.553], [7.256, 2.01, 23.757], [0.318, 8.31, 20.071], [2.003, 0.866, 24.177], [0.428, 3.113, 20.118], [3.755, 2.017, 23.757], [4.964, 6.968, 20.357], [9.07, 5.634, 18.918], [2.0, 6.12, 24.185], [0.252, 3.27, 22.178], [9.003, 8.56, 24.126], [2.989, 7.513, 18.027], [7.9, 1.421, 19.479], [3.783, 3.311, 19.988], [5.508, 0.866, 24.18], [5.59, 5.403, 14.521], [2.007, 7.154, 20.242], [4.619, 10.446, 15.499], [5.526, 5.929, 18.74], [5.309, 2.253, 19.106], [0.25, 5.795, 22.37], [3.75, 7.27, 23.755], [0.5, 6.172, 14.162], [9.003, 9.928, 22.648], [1.979, 5.808, 18.638], [5.062, 1.5, 17.195], [5.466, 9.668, 20.535], [7.122, 3.111, 19.993], [3.044, 2.129, 17.473], [9.0, 6.118, 24.188], [0.252, 2.013, 23.758], [5.504, 9.931, 22.652], [9.353, 6.988, 20.37], [5.502, 6.122, 24.184], [-0.029, 1.5, 19.098], [7.281, 6.507, 19.42], [1.989, 4.494, 20.46], [7.255, 0.545, 22.36], [5.502, 3.308, 24.132], [9.004, 3.305, 24.14], [2.002, 9.934, 22.648], [2.0, 8.561, 24.12], [0.252, 8.521, 22.168], [7.253, 7.267, 23.757], [0.252, 0.548, 22.362], [9.002, 4.677, 22.665], [7.262, 3.268, 22.179], [5.499, 8.562, 24.126], [2.015, 9.735, 20.388], [3.754, 8.522, 22.168], [0.316, 4.317, 18.486], [9.683, 8.034, 16.931], [6.79, 0.518, 17.245], [8.968, 2.757, 16.821], [4.021, 8.702, 16.76], [6.026, 2.987, 16.295], [7.258, 8.517, 22.17], [3.752, 5.794, 22.372], [3.788, 4.797, 18.624], [3.756, 0.548, 22.364], [5.503, 4.682, 22.662], [2.005, 3.308, 24.132], [4.422, 7.22, 15.511], [3.913, 10.19, 18.273], [10.011, 4.77, 15.473], [0.251, 7.269, 23.754], [5.428, 8.079, 18.2], [3.777, 8.444, 19.929], [9.002, 0.861, 24.178], [0.226, 6.913, 18.296], [7.255, 5.794, 22.371], [2.0, 4.681, 22.661], [3.755, 3.27, 22.175], [9.459, 9.929, 15.956], [8.801, 0.681, 17.716], [8.059, 3.122, 14.096], [7.213, 8.573, 19.904], [0.168, 7.825, 15.206], [5.924, 5.8, 16.72], [6.675, 1.893, 12.178], [2.549, 2.788, 12.164], [5.255, 6.186, 15.607], [7.675, 4.181, 15.998], [3.398, 9.264, 13.819], [9.028, 9.608, 20.543], [8.199, 8.916, 18.047], [0.65, 1.22, 16.712], [1.892, 0.51, 18.424], [9.014, 4.111, 20.445], [4.153, 10.36, 14.209], [4.234, 0.87, 13.274], [0.916, 3.353, 16.056], [2.148, 9.628, 16.304], [7.35, 4.29, 18.369], [0.81, 10.355, 14.831], [1.952, 4.996, 16.582], [5.528, 4.373, 20.535], [2.214, 1.681, 14.663], [1.443, 4.377, 13.836]]}, "run_times": ["melt and quench of 2 cells with the learned potential PET-MAD, 64 runs (170 atoms): 2,174 to 5,826 s each on 4 vCPUs (AMD EPYC, Intel Xeon).", "r²SCAN relaxation, 128 runs (170 atoms): 224 to 2,794 s each on 16 vCPUs (AMD EPYC, Intel Xeon).", "HSE06 single point, 4 runs (170 atoms): 547 to 1,471 s each on 16 vCPUs (AMD EPYC, Intel Xeon)."]}